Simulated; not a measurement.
{"formula": "Rb3Co2Br8", "space_group": "R-3m", "property": "band gap", "method": {"name": "HSE06, without phonons or spin–orbit coupling", "program": "dft", "known_error": "In our tests HSE06 and r²SCAN disagreed on which magnets are half-metals, as on Co₂MnSi and Co₂FeSi, and we have no test of one spin's gap against measurement."}, "notes": ["HSE06 exaggerates a metal's splitting of the spins, and can make a half-metal of one that really has no such gap, or no moments.", "The calculation keeps the crystal's symmetry, so it could miss a gap that needs orbitals or charges to order, or atoms to pair.", "The remaining notes are on the crystal's structure and ground state.", "r²SCAN+U+rVV10 can choose the wrong magnetic order, or give one to a crystal that really has none."], "caution": "The crystal's structure or ground state is in some doubt; see the notes after the results.", "structure": {"cell": {"a": 7.26, "c": 28.613}, "sites": [["Rb", "3a", 0, 0, 0], ["Rb", "6c", 0, 0, 0.2065], ["Co", "6c", 0, 0, 0.4045], ["Br", "6c", 0, 0, 0.3218], ["Br", "18h", 0.1597, 0.8403, 0.1038]], "relaxed_in": "r²SCAN+U+rVV10 (U = 2.3 eV on Co)", "starting_structure": "a calculated one from the Alexandria database"}, "values": {"band_gap_eV": 0.0, "gap_of_one_spin_eV": 3.98, "sizes_of_the_largest_moments_within_atomic_spheres_μB": {"Co": 2.5}}, "ground_state": {"method": "r²SCAN+U+rVV10", "program": "dft", "energy_above_hull_meV_per_atom": 68, "band_gap_eV": 0.0, "magnetic_order": "ferromagnetic", "kind_of_order_is_decided_in_this_method": false}, "notes_on_the_results": {"notes": ["It is a half-metal in HSE06: the minority spin has a gap of 3.98 eV, with the Fermi level about 0.3 eV above the gap's lower edge.", "In r²SCAN+U+rVV10 it is a half-metal too.", "The remaining notes are on the crystal's structure and ground state.", "The magnetic order is undecided, since the lowest states are too close to rank with confidence.", "The crystal comes out as a metal with its U, which suits insulators: a U favours moments, and an order of charges or orbitals that would open a gap can be missed."]}, "run_times": {"this_property": ["HSE06 single point with band energies (13 atoms, 49 k-points, bands at 7 k-points, spin-polarised): 52 s on 16 vCPUs (AMD EPYC).", "HSE06 single point with band energies (13 atoms, 49 k-points, bands at 7 k-points, spin-polarised): 51 s on 32 vCPUs (Intel Xeon).", "PBEsol+U single point, 2 runs (13 atoms, 2×2×2 k-mesh, spin-polarised): 9 to 11 s each on 4 vCPUs (Intel Xeon).", "PBEsol+U search for the lowest filling of the orbitals (13 atoms, 2×2×2 k-mesh, spin-polarised, light settings): 40 s on 4 vCPUs (Intel Xeon).", "Together these used 45 vCPU-minutes."]}}